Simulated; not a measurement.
{"formula": "Nb5MoMn4", "space_group": "P4/mmm", "property": "Bader charges", "method": {"name": "r²SCAN, with Bader's analysis of the density", "program": "our DFT code", "known_error": "In our tests on over 100 crystals, our DFT code's and VASP's mean charges of an element differed by 0.01 e in the median, and by about 0.3 e at most, in perchlorates, where our DFT code's match a calculation with all the electrons."}, "notes": ["Sites are numbered by element in the order of the structure's list, and are given only where an element's atoms differ by 0.05 e or more.", "A Bader charge is not an oxidation state: in a salt it's usually smaller, and in an alloy it also counts how the atoms share the space.", "Our own script averages the atoms' charges, and gives any maximum of the density on a bond between two like atoms of a non-metal or metalloid to those atoms.", "Electrons between the atoms, as in an electride, count as an atom's unless the density has a maximum there."], "values": {"mean_charges_e": {"Nb": 0.7, "Mo": -0.62, "Mn": -0.72}, "charges_of_unlike_sites_e": {"Nb1": 0.73, "Nb2": 0.73, "Nb3": 0.66}, "mean_basin_volumes_Å3": {"Nb": 14.4, "Mo": 17.3, "Mn": 14.5}}, "structure": {"cell": {"a": 3.086, "c": 15.474}, "sites": [["Nb", "1a", 0, 0, 0], ["Nb", "2g", 0, 0, 0.1964], ["Nb", "2g", 0, 0, 0.3935], ["Mo", "1d", 0.5, 0.5, 0.5], ["Mn", "2h", 0.5, 0.5, 0.0979], ["Mn", "2h", 0.5, 0.5, 0.2936]], "relaxed_in": "r²SCAN", "starting_structure": "a calculated one from the Alexandria database"}, "ground_state": {"method": "r²SCAN", "program": "our DFT code", "energy_above_hull_meV_per_atom": 87, "magnetic_order": "none"}, "run_times": {"this_property": ["Our DFT code, r²SCAN single point with Bader charges (10 atoms, 576 k-points): 38 s on 4 vCPUs (AMD EPYC)."]}}